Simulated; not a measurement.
{"formula": "Tl3TiF6", "space_group": "Immm", "property": "orbital make-up of the electronic states", "method": {"name": "r²SCAN+U (U = 1.4 eV on Ti), with Löwdin's projections of the states", "program": "our DFT code", "known_error": "In our tests on eleven compounds of Cr to Ni, VASP's U, which acts on other orbitals than our DFT code's, gave the d states 1 to 9 points more of the valence edge, in one made the lowest empty state another band's, and moved the d states' centre up by up to 0.4 eV and the anion's p down by up to 0.6 in the five where those were compared, while another choice of orbitals often changes a share by 10 to 60% of itself."}, "notes": ["Our DFT code projects the states on free atoms' orbitals, made orthogonal by Löwdin's method, and our own script averages over energy, so counts and shares are approximate.", "A shell's centre is the mean energy of the middle 80% of its filled states, over all its element's atoms, and its marks are the means around their 10% and 90% points. Its count includes its share of the bonds, so a formally empty shell has one too.", "What a shell has below the lowest energy that is counted, as in the 2s bands of N, O and F, is left out, so its count can be short.", "Energies are from the valence-band top, and states are counted down to −12 eV, or −17 for Tl 6s. A shell may have gaps between its marks, so its centre is a mean and needn't be a level. Weight in a distant band can pull a mark far out, and the centre too.", "The U lowers the filled states of the shell that it acts on and raises the empty ones, so these figures depend on its size.", "The shares of the highest filled and the lowest empty state are means over any states that are degenerate with them. Those within 0.3 eV can differ, since a flatter band nearby can outweigh that state.", "The rest of the states lies in shells that aren't named, such as most elements' outer s, or in no orbital, as between the atoms. Most metals' empty p shells aren't projected on, so their neighbours' counts and shares take in part of that weight.", "These states are calculated without spin–orbit coupling, which would split Tl 6p.", "The remaining notes are on the crystal's structure and ground state.", "In our tests on five chlorides and bromides, the gap in r²SCAN with a U was up to 1.5 eV too narrow. We have tested no fluoride, whose gap may be several eV too narrow.", "With spin–orbit coupling a gap in r²SCAN+U is usually too narrow, so it needn't be nearer the real one than the gap without.", "r²SCAN+U can choose the wrong magnetic order, or give one to a crystal that really has none.", "A U can give moments to a compound with one d electron that really has none, as it does the metal SrVO₃, and VO₂, whose ions really pair.", "With a U, an order of the d orbitals can distort a crystal far more than it really does."], "caution": "The crystal's structure or ground state is in some doubt; see the notes after the results.", "values": {"filled_shells": {"Tl 6s": {"electrons_per_atom": 1.8, "centre_eV": -5.26, "lower_mark_eV": -7.6, "upper_mark_eV": -3.1}, "Tl 6p": {"electrons_per_atom": 0.4, "centre_eV": -5.99, "lower_mark_eV": -7.4, "upper_mark_eV": -4.0}, "Ti 3d": {"electrons_per_atom": 2.0, "centre_eV": -3.65, "lower_mark_eV": -7.2, "upper_mark_eV": 0.0}, "F 2p": {"electrons_per_atom": 5.6, "centre_eV": -5.71, "lower_mark_eV": -7.1, "upper_mark_eV": -4.6}}, "shares_within_0.3_eV_of_the_valence_band_top_percent": {"Ti 3d": 83, "F 2p": 13, "Tl 6p": 2, "the rest": 1}, "shares_within_0.3_eV_of_the_conduction_band_bottom_percent": {"Tl 6p": 82, "F 2p": 5, "Ti 3d": 3, "Tl 6s": 2, "the rest": 8}, "shares_of_the_highest_filled_state_percent": {"Ti 3d": 84, "F 2p": 15, "the rest": 1}, "shares_of_the_lowest_empty_state_percent": {"Tl 6p": 84, "F 2p": 5, "Ti 3d": 2, "Tl 6s": 1, "the rest": 9}, "other_spins_edge_below_the_valence_band_top_eV": 2.88, "other_spins_edge_above_the_conduction_band_bottom_eV": 0.02, "top_and_bottom_have_opposite_spins": false}, "structure": {"cell": {"a": 5.97, "b": 7.056, "c": 9.308}, "sites": [["Tl", "2a", 0, 0, 0], ["Tl", "4j", 0.5, 0, 0.2869], ["Ti", "2c", 0.5, 0.5, 0], ["F", "4i", 0, 0, 0.2856], ["F", "8n", 0.2518, 0.3158, 0]], "relaxed_in": "r²SCAN+U (U = 1.4 eV on Ti)", "starting_structure": "a calculated one from the Materials Project"}, "ground_state": {"method": "r²SCAN+U", "program": "our DFT code", "energy_above_hull_meV_per_atom": 51, "magnetic_order": "ferromagnetic", "kind_of_order_is_decided_in_this_method": false}, "notes_on_the_results": {"notes": ["The remaining notes are on the crystal's structure and ground state.", "The crystal's relaxation began in space group Fm-3m with 10 atoms in the primitive cell, and didn't keep that symmetry.", "Another structure of this formula, one from the Materials Project in space group Immm too but with its atoms arranged differently, lies 6 meV per atom below the crystal.", "The magnetic order is undecided, since the lowest states are too close to rank with confidence.", "The electrons with a U may settle in several states, and this is the lowest that a search found in this cell."]}, "run_times": {"this_property": ["Our DFT code, r²SCAN+U single point with density of states (10 atoms, 5×5×5 k-mesh, 11×11×11 k-mesh for the density of states, spin-polarised): 38 s on 16 vCPUs (AMD EPYC)."]}}